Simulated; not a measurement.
{"formula": "Sr3IrO6", "space_group": "P2_1/c", "property": "refractive index and optical absorption", "method": {"name": "r²SCAN by independent particles, moved to HSE06's gap, without excitons, local fields, phonons or spin–orbit coupling", "program": "dft", "known_error": "We have no test on magnets, and in our tests on 54 other crystals with direct gaps over 1.2 eV, it missed the refractive index measured below the gap by 3% on average."}, "notes": ["Spin–orbit coupling, which is left out, may change the gap and this spectrum.", "The onsets share the error of HSE06's gap. In our one test on a magnet of a 4d or 5d metal HSE06's gap was about 2 eV wider than the measured one, and in 44 magnetic insulators of 3d metals it missed by 0.7 eV on average.", "Coordinates of k are in the reciprocal axes of the conventional cell.", "The remaining notes are on the crystal's structure and ground state.", "With spin–orbit coupling a gap in r²SCAN is usually too narrow, so it needn't be nearer the real one than the gap without.", "The magnetic orders were compared without spin–orbit coupling, which is strong on Ir, and can change which is lowest.", "r²SCAN can choose the wrong magnetic order, or give one to a crystal that really has none."], "caution": "Some of these results are doubtful; see the notes after them.", "structure": {"cell": {"a": 5.816, "b": 6.056, "c": 10.134, "beta": 124.64}, "sites": [["Sr", "2a", 0, 0, 0], ["Sr", "4e", 0.2627, 0.0537, 0.7476], ["Ir", "2d", 0.5, 0, 0.5], ["O", "4e", 0.1821, 0.0419, 0.2812], ["O", "4e", 0.2757, 0.6762, 0.0451], ["O", "4e", 0.3921, 0.2355, 0.0609]], "relaxed_in": "r²SCAN", "starting_structure": "a calculated one from the Open Quantum Materials Database"}, "values": {"refractive_index_at_long_wavelengths": 2.24, "electronic_permittivity": 5.03, "refractive_index_at_589_nm": 2.57, "refractive_index_at_589_nm_by_polarisation": {"at 24° from a": 2.48, "along b": 2.54, "at 11° from c": 2.69}, "birefringence_at_long_wavelengths": 0.055, "birefringence_at_589_nm": 0.205, "abbe_number": null, "onset_of_direct_absorption_at_1_per_μm_eV": 2.3, "onset_above_band_gap_eV": 0.34, "onset_of_direct_absorption_at_10_per_μm_eV": 2.41, "direct_absorption_at_589_nm_per_μm": 0.081, "efficiency_of_an_ideal_solar_cell_0.5_μm_thick_by_direct_absorption_percent": 14.8}, "ground_state": {"method": "r²SCAN", "program": "dft", "energy_above_hull_meV_per_atom": 14, "magnetic_order": "antiferromagnetic"}, "notes_on_the_results": {"notes": ["Every transition is moved up by 1.19 eV, which makes the least direct gap 2.10 eV, as in HSE06. The band gap in HSE06 is 1.96 eV, and without phonons nothing is absorbed between the two.", "The transition across r²SCAN's least direct gap, at the zone-boundary point k = (0, 0, 0.5), is weak: its Kane energy 2|p|²/m is 0.01 eV, as a mean over polarisations. The first transition at that point whose mean Kane energy is 1 eV or more lies 1.10 eV higher.", "Some polarisation reaches 1 per μm at 2.24 eV, and at 2.35 eV all of them do, a spread of 0.11 eV.", "Up to 9 eV, the mean ε₂, smoothed, has peaks of 4.3 at 2.6 eV, 8.9 at 3.8 eV, 1.2 at 5.4 eV and 5.1 at 7.5 eV.", "Light of 589 nm lies above the direct gap, so the index there is the real part of a complex one, which we haven't tested and which can change fast with the wavelength. The mean index rises by 0.5093 from 656 to 486 nm, for an Abbe number of 3.1, which doesn't count, since the crystal absorbs at or near those wavelengths.", "Sunlight (AM1.5G) offers 15.4 mA/cm² above the band gap of 1.96 eV, of which a film 500 nm thick on a mirror, with no reflection at its front, absorbs 9.8. With only the radiative loss of a perfect absorber with that gap, a film's efficiency would be 14.8%. That is as uncertain as the absorption near the edge.", "The shift exceeds the gap that it corrects, so the strength of the absorption near the edge is uncertain. Where that absorption is strong, the index is uncertain too, even at long wavelengths. In a magnet one shift for all transitions is crude, and those within an ion's own shell, which colour many such crystals, are missing. If p, d or f levels of Ir form a band edge, spin–orbit coupling mixes them, which can brighten a weak or forbidden transition, though not one that parity forbids, and can shrink the spread between polarisations.", "The remaining notes are on the crystal's structure and ground state.", "The crystal lies 14 meV per atom above another structure of this formula, one built by analogy with a form of Sr₃WO₆, in space group P1.", "Without a U, the gap in r²SCAN of a compound with moments on an open d shell can be several times too narrow."]}, "run_times": {"this_property": ["HSE06 single point with band energies (20 atoms, 24 k-points, bands at 5 k-points, spin-polarised): 5.9 min on 16 vCPUs (AMD EPYC).", "r²SCAN single point with independent-particle optics, 2 runs (20 atoms, 140 k-points, spin-polarised): 85 s (1 k-point for the optics, 67 empty bands) and 25 min (103 empty bands) on 16 vCPUs (AMD EPYC).", "Together these used 8.7 vCPU-hours."]}}